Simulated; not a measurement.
{"formula": "Ag2ZnSnTe4", "space_group": "I-4", "property": "band gap's change with temperature", "method": {"name": "the non-adiabatic theory of Allen, Heine and Cardona, with r²SCAN's electrons and harmonic phonons from displaced atoms in a supercell", "program": "VASP 6.6.1, with our DFT code for the Born charges and the electronic permittivity; UPET 0.3.1 for the learned potentials; phonopy 4.13.0 to test the phonons; and our own scripts for the force constants, the longest polar waves and Fröhlich's estimate", "known_error": "In our tests on tetrahedral group IV, III–V and II–VI semiconductors, 12 slopes near 300 K were typically 12% off measurement, mostly too gentle, and 15 zero-point shifts 40% off (most against the values in Miglio et al., arXiv:2011.12765), mostly too large in size, but other crystals may err far more: in LiH the method missed nearly all of the gap's measured fall from 0 to 300 K."}, "notes": ["Each shift, and each change of the cell, is from the static crystal, whose atoms are at rest. A band edge's shift is positive upward in energy. The edges' wave vectors are the ground state's, and a real or warm crystal may order its valleys otherwise. Excitons, spin–orbit coupling and the phonons' anharmonicity are left out.", "The phonons were calculated in one supercell, of 64 atoms and with one wave vector for its electrons, and interpolated to a mesh of 14×14×14, with a correction for longer polar waves.", "With Te, spin–orbit coupling can change an edge and its shift.", "The vibrations are calculated without rVV10, in the cell that was relaxed with it.", "Fröhlich's binding, αħω, is what the field of the polar phonons alone would give a carrier at its band edge, and is only for comparison. Its mass is the square of the mean of √m over directions and over the edge's bands, a polar phonon's energy from the edge.", "The remaining notes are on the crystal's structure and ground state.", "The ground state's two gaps alone don't show whether spin–orbit coupling has inverted the bands.", "r²SCAN+rVV10 puts Cu's and Ag's filled d levels too high, so such a compound's gap is typically 0.6 to 1.1 eV too narrow, and can close.", "With spin–orbit coupling a gap in r²SCAN+rVV10 is usually too narrow, unless the bands are inverted, so it needn't be nearer the real one than the gap without."], "caution": "Some of these results are doubtful; see the notes after them.", "structure": {"cell": {"a": 6.388, "c": 12.38}, "sites": [["Ag", "2a", 0, 0, 0], ["Ag", "2c", 0, 0.5, 0.25], ["Zn", "2b", 0, 0, 0.5], ["Sn", "2d", 0, 0.5, 0.75], ["Te", "8g", 0.241, 0.2419, 0.3806]], "relaxed_in": "r²SCAN+rVV10", "starting_structure": "a calculated one, made by putting other elements into a structure from the Materials Project or the Crystallography Open Database and relaxing it with the learned potential PET-OMat"}, "values": {"slope_at_300_K_meV_per_K": null, "zero_point_shift_meV": null, "shift_at_300_K_meV": null, "change_from_0_to_300_K_meV": null, "band_gap_at_300_K_in_r²SCAN+rVV10_eV": null, "by_vibrations_at_a_fixed_lattice": {"slope_at_300_K_meV_per_K": -0.08, "zero_point_shift_meV": -16, "shift_at_300_K_meV": -31}, "valence_edge_at_a_fixed_lattice": {"at": "Γ", "slope_at_300_K_meV_per_K": -0.08, "zero_point_shift_meV": 4, "shift_at_300_K_meV": -19}, "conduction_edge_at_a_fixed_lattice": {"at": "Γ", "slope_at_300_K_meV_per_K": -0.15, "zero_point_shift_meV": -12, "shift_at_300_K_meV": -50}, "frohlich_coupling": {"hole": 0.18, "electron": 0.092}, "frohlich_binding_meV": {"hole": 4, "electron": 2}, "frohlich_mass_m_e": {"hole": 0.24, "electron": 0.064}, "mean_electronic_permittivity": 11.2, "mean_static_permittivity": 13.3, "mean_polar_phonon_meV": 20, "mean_phonon_meV": 13, "rms_displacement_along_one_axis_pm": {"Zn": {"0 K": 5.2, "300 K": 14.3}, "Ag": {"0 K": 5.4, "300 K": 17.6}, "Sn": {"0 K": 4.1, "300 K": 11.9}, "Te": {"0 K": 4.2, "300 K": 13.0}}}, "ground_state": {"method": "r²SCAN+rVV10", "program": "our DFT code", "energy_above_hull_meV_per_atom": 18, "band_gap_eV": 0.43, "band_gap_with_spin_orbit_eV": 0.25, "magnetic_order": "none"}, "notes_on_the_results": {"notes": ["The thermal expansion is left out, since in the learned potential PET-OMAD, which relaxes the structure in place of DFT, some modes change so steeply with strain that the approximation fails by 300 K, as it does near a soft mode or in a very anharmonic crystal.", "Taken at face value it gives a mean linear coefficient of 2.7 × 10⁻⁶/K.", "Without the expansion there are no totals, and the values at a fixed lattice aren't those of a real crystal.", "Halving that mesh moves the shifts at 0 and 300 K by 5 and 1 meV, and the slope by 0.01 meV/K.", "In VASP's runs for the vibrations, the gap between the wave vectors of the ground state's edges is 0.44 eV before any shift.", "The real gap of some compounds of Ag or divalent Sn widens with warming. If this is such a crystal, even the slope's sign may be wrong. After our tests, and with our DFT code, this method gave PbTe +0.03 meV/K in all and −0.08 at a fixed lattice, against a measured +0.3 to +0.5 (quoted in arXiv:1809.02643)."]}, "run_times": {"this_property": ["Our DFT code, r²SCAN single point (8 atoms, 144 k-points): 18 s on 4 vCPUs (AMD EPYC).", "Our DFT code, r²SCAN DFPT permittivity and Born charges with their ground state (8 atoms, 144 k-points, further k-points of its own for the field's response): 7.0 min on 4 vCPUs (Intel Xeon 6975P-C).", "The learned potential PET-OMAD, relaxation, and quasi-harmonic phonons in supercells (8-atom unit cell): 1.8 min on 4 vCPUs (AMD EPYC).", "Our DFT code, r²SCAN+rVV10 single point with band energies, 3 runs (8 atoms, 5×5×5 k-mesh, bands at 5 k-points): 15 to 16 s each on 4 vCPUs (AMD EPYC), summing to 46 s."]}}